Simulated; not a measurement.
{"formula": "ZnS", "space_group": "P3m1", "property": "surface energy and band edges", "of": {"face": "(1 0 -1 0)", "terminations": ["Zn3S3, with Zn4S4 at 1.10 Å beneath it as cut", "Zn3S3, with Zn4S4 at 1.10 Å beneath it as cut"]}, "method": {"name": "r²SCAN on a slab", "program": "dft"}, "notes": ["The cut breaks 10.1 Zn–S (2.33 Å) bonds per nm², for the two new faces together.", "The slab's two sides end in the same planes, but their atoms may lie differently, so its energy and stress are their means, and any pair of numbers has one for each.", "The slab is bare and stoichiometric. A learned potential (PET-OMat) chose its cut.", "The remaining notes are on the crystal's structure and ground state.", "The gap in r²SCAN is typically 20 to 30% too narrow, by our tests."], "caution": "Some of these results are doubtful; see the notes after them.", "values": {"mean_surface_energy_J_per_m2": null, "ionisation_energy_eV": null, "electron_affinity_eV": null}, "structure": {"cell": {"a": 3.81, "c": 31.133}, "sites": [["Zn", "1a", 0, 0, 0], ["Zn", "1a", 0, 0, 0.2002], ["Zn", "1a", 0, 0, 0.4004], ["Zn", "1a", 0, 0, 0.7002], ["Zn", "1b", "1/3", "2/3", 0.1001], ["Zn", "1b", "1/3", "2/3", 0.5003], ["Zn", "1b", "1/3", "2/3", 0.8001], ["Zn", "1c", "2/3", "1/3", 0.3003], ["Zn", "1c", "2/3", "1/3", 0.6002], ["Zn", "1c", "2/3", "1/3", 0.9001], ["S", "1a", 0, 0, 0.0749], ["S", "1a", 0, 0, 0.2751], ["S", "1a", 0, 0, 0.4753], ["S", "1a", 0, 0, 0.7751], ["S", "1b", "1/3", "2/3", 0.1752], ["S", "1b", "1/3", "2/3", 0.5752], ["S", "1b", "1/3", "2/3", 0.8751], ["S", "1c", "2/3", "1/3", 0.3753], ["S", "1c", "2/3", "1/3", 0.6752], ["S", "1c", "2/3", "1/3", 0.975]], "relaxed_in": "r²SCAN", "starting_structure": "a calculated one from the Materials Project", "slab": {"atoms": 120, "thickness_A": 19.8, "surface_cell": {"a": 3.81, "b": 31.13, "gamma": 90.0}}}, "ground_state": {"method": "r²SCAN", "program": "dft", "energy_above_hull_meV_per_atom": 0, "magnetic_order": "none"}, "notes_on_the_results": {"notes": ["As cut, the slab has an electric field inside, from a polar cut or from charge that passes between its sides, and it wasn't relaxed. Another termination of this face needn't have one. Such a field tilts a slab's levels, and makes its energy depend on its thickness. So its figures are unreliable, and none is given as a value."], "on_the_method": {"known_error": "None applies, since it gives no value."}}, "run_times": {"this_property": ["The learned potential PET-OMat, first guess at the structure, which DFT may not use (20 atoms): 9 s on 4 vCPUs (AMD EPYC).", "The learned potential PET-OMat, screening and relaxations of candidate slabs, 6 runs: from 77 s (at most 128 atoms, 1 face) to 4.7 min (at most 200 atoms, 3 faces) on 16 vCPUs (AMD EPYC), summing to 13 min.", "r²SCAN relaxation in a fixed cell, 2 runs (3 k-points, cell with vacuum): 54 s (120 atoms, 3 steps) and 2.0 min (180 atoms, 4 steps) on 16 vCPUs (AMD EPYC).", "r²SCAN single point, 23 runs: from 11 s (20 atoms, 52 k-points) to 21 min (180 atoms, 18 k-points, cell with vacuum) on 16 vCPUs (AMD EPYC), summing to 2.7 h.", "r²SCAN single point, 3 runs (20 atoms): from 23 s to 37 s (both of those: 52 k-points) on 4 vCPUs (AMD EPYC), summing to 89 s.", "r²SCAN single point with band energies (180 atoms, 4 k-points, bands at 11 k-points, cell with vacuum): 8.1 min on 16 vCPUs (AMD EPYC).", "r²SCAN single point with band energies (20 atoms, 36 k-points, bands at 1 k-point): 11 s on 4 vCPUs (AMD EPYC).", "HSE06 single point (20 atoms, 36 k-points): 28 s on 16 vCPUs (AMD EPYC).", "HSE06 single point (120 atoms, 2 k-points, cell with vacuum): 5.0 min on 16 vCPUs (AMD EPYC).", "Together these used 51 vCPU-hours.", "These runs were for 8 cuts of its faces together."]}}